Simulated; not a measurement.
{"formula": "MnCoPdGa", "space_group": "F-43m", "property": "orbital make-up of the electronic states", "method": {"name": "r²SCAN, with Löwdin's projections of the states", "program": "our DFT code", "known_error": "In our tests on 61 crystals, our DFT code and VASP agreed within 0.05 eV on a centre and 1 point on a share nine times in ten, but another choice of orbitals often changes a share by 10 to 60% of itself, and typically moves a centre by 0.1 eV, or by 0.3 for an early metal's d and 0.7 for a metal's p."}, "notes": ["Our DFT code projects the states on free atoms' orbitals, made orthogonal by Löwdin's method, and our own script averages over energy, so counts and shares are approximate.", "A shell's centre is the mean energy of the middle 80% of its filled states, over all its element's atoms, and its marks are the means around their 10% and 90% points. Its count includes its share of the bonds, so a formally empty shell has one too.", "Energies are from the Fermi level, and states are counted down to −12 eV, or −17 for Ga 4s and Ga 4p. A shell may have gaps between its marks, so its centre is a mean and needn't be a level. Weight in a distant band can pull a mark far out, and the centre too.", "Densities of states are of both spins, and are converged to about 5%, except beside narrow peaks and in dips. Those at the Fermi level are averaged over about 0.1 eV, so beside a steep edge they take in its tail.", "The rest of the states lies in shells that aren't named, such as most elements' outer s, or in no orbital, as between the atoms. Most metals' empty p shells aren't projected on, so their neighbours' counts and shares take in part of that weight.", "The remaining notes are on the crystal's structure and ground state.", "r²SCAN puts the magnetic metals Cr, Fe and Co too low in energy beside many of their compounds, so one that has been made can seem unstable, most of all where that element is among its competing phases.", "r²SCAN can give a metal moments that are too large, or that the real one lacks, and can choose the wrong order."], "values": {"filled_shells": {"Mn 3d": {"electrons_per_atom": 5.6, "centre_eV": -2.6, "lower_mark_eV": -4.7, "upper_mark_eV": -1.0}, "Co 3d": {"electrons_per_atom": 7.9, "centre_eV": -1.89, "lower_mark_eV": -3.9, "upper_mark_eV": -0.8}, "Pd 4d": {"electrons_per_atom": 9.3, "centre_eV": -3.94, "lower_mark_eV": -5.5, "upper_mark_eV": -1.8}, "Ga 4s": {"electrons_per_atom": 1.2, "centre_eV": -7.33, "lower_mark_eV": -9.1, "upper_mark_eV": -2.3}, "Ga 4p": {"electrons_per_atom": 2.7, "centre_eV": -3.63, "lower_mark_eV": -6.2, "upper_mark_eV": -0.8}}, "states_at_the_fermi_level_per_eV_per_atom": 0.26, "mean_states_per_eV_per_atom_in_ranges_from_the_fermi_level": {"−1.5 to 0 eV": 0.91, "−0.3 to 0 eV": 0.32, "0 to 0.3 eV": 0.23, "0 to 1.5 eV": 0.37}, "shares_at_the_fermi_level_percent": {"Co 3d": 25, "Mn 3d": 24, "Ga 4p": 22, "Pd 4d": 10, "Ga 4s": 3, "the rest": 15}, "states_at_the_fermi_level_per_eV_per_atom_of_its_element": {"Mn 3d": 0.25, "Co 3d": 0.26, "Pd 4d": 0.11, "Ga 4s": 0.037, "Ga 4p": 0.23}}, "structure": {"cell": {"a": 5.965}, "sites": [["Mn", "4a", 0, 0, 0], ["Co", "4c", 0.25, 0.25, 0.25], ["Pd", "4d", 0.75, 0.75, 0.75], ["Ga", "4b", 0.5, 0.5, 0.5]], "relaxed_in": "r²SCAN", "starting_structure": "a calculated one from the Open Quantum Materials Database"}, "ground_state": {"method": "r²SCAN", "program": "our DFT code", "energy_above_hull_meV_per_atom": 16, "magnetic_order": "ferromagnetic"}, "notes_on_the_results": {"notes": ["Within 1.5 eV of the Fermi level the density of states, per eV and atom and averaged over about 0.1 eV, is highest (1.78) at −1.20 eV. It stays above half of that from −2.33 to −0.63 eV, which reaches beyond those 1.5 eV. Within 1.5 eV of the Fermi level it is lowest (0.18) at +0.45 eV."]}, "run_times": {"this_property": ["Our DFT code, r²SCAN single point with density of states (4 atoms, 10×10×10 k-mesh, 19×19×19 k-mesh for the density of states, spin-polarised): 51 s on 4 vCPUs (AMD EPYC)."]}}